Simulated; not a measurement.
{"formula": "Li2AgSn2", "space_group": "I4_1/amd", "property": "plasma frequency and Fermi velocity", "method": {"name": "r²SCAN", "program": "The DFT code and BoltzTraP2 26.3.1", "known_error": "In our tests on 28 metals, its plasma frequencies missed the measured ones by 13% in the median and were mostly too high, most of all in the magnets Fe and FeSn, at 1.7 and 2.6 times the measured."}, "notes": ["BoltzTraP2 interpolated the bands from 108 irreducible k-points. The sums over the Fermi surface are at 300 K, without spin–orbit coupling. The plasma frequency is Drude's, unscreened. All electrons are taken to have one mean free path λ, which isn't calculated. Correlations that make electrons heavier are left out."], "values": {"plasma_frequency_eV": 4.36, "rms_fermi_velocity_1e5_m_per_s": 8.2, "resistivity_times_mean_free_path_1e-16_ohm_m2": 23.0, "lowest_plasma_frequency_eV": 3.76, "highest_plasma_frequency_eV": 4.63, "resistivity_times_mean_free_path_along_best_axis_1e-16_ohm_m2": 20.3, "resistivity_times_mean_free_path_along_worst_axis_1e-16_ohm_m2": 30.9}, "structure": {"origin_choice": 2, "cell": {"a": 4.57, "c": 20.14}, "sites": [["Li", "8e", 0, 0.25, 0.0502], ["Ag", "4a", 0, 0.75, 0.125], ["Sn", "8e", 0, 0.25, 0.2035]], "relaxed_in": "r²SCAN", "starting_structure": "a calculated one from the Materials Project"}, "ground_state": {"method": "r²SCAN", "program": "dft", "energy_above_hull_meV_per_atom": 0, "magnetic_order": "none"}, "notes_on_the_results": {"notes": ["The plasma frequency is 4.63 eV in the ab plane and 3.76 along c, with a root mean square of 4.36. On their own k-mesh, these sums have 0.23 states per eV and atom at the Fermi level.", "The resistivity times λ is 20.3 × 10⁻¹⁶ Ω m² in the ab plane and 30.9 along c, with a harmonic mean of 23.0."]}, "run_times": {"this_property": ["r²SCAN single point with band energies (10 atoms, 243 k-points, bands at 46 k-points): 14 s on 4 vCPUs (AMD EPYC).", "r²SCAN single point with band energies, 2 runs (10 atoms, 243 k-points): 9 s (bands at 108 k-points) and 10 s (bands at 320 k-points) on 16 vCPUs (AMD EPYC).", "BoltzTraP2, band interpolation and Boltzmann transport, 2 runs (10 atoms): 7 s (5 bands, 108 irreducible k-points) and 8 s (4 bands, 46 irreducible k-points) on 4 vCPUs (Intel Xeon).", "Together these used 7.0 vCPU-minutes."]}}